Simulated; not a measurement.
{"formula": "KZnNpO5", "space_group": "C2/c", "property": "refractive index and optical absorption", "method": {"name": "r²SCAN with spin–orbit coupling, by independent particles, with the shift that would give HSE06's gap without the coupling, and without excitons, local fields or phonons", "program": "dft", "known_error": "In our tests it missed 15 measured gaps of compounds of Tl, Pb or Bi by 0.4 eV on average, mostly too low, and eight refractive indices were 4% too high."}, "notes": ["Each transition is smeared by 0.1 eV, which limits how well an onset is placed.", "The remaining notes are on the crystal's structure and ground state.", "Where empty 5f levels set the gap, that in r²SCAN can be far narrower than a hybrid functional's, and we haven't tested it against measurement.", "With spin–orbit coupling a gap in r²SCAN is usually too narrow, so it needn't be nearer the real one than the gap without."], "caution": "Some of these results are doubtful; see the notes after them.", "values": {"refractive_index_at_long_wavelengths": 2.05, "electronic_permittivity": 4.19, "refractive_index_at_589_nm": 2.16, "refractive_index_at_589_nm_by_polarisation": {"at 4° from a": 2.14, "along b": 2.15, "nearly perpendicular to the ab plane": 2.18}, "birefringence_at_long_wavelengths": 0.032, "birefringence_at_589_nm": 0.044, "abbe_number": null, "onset_of_direct_absorption_at_1_per_μm_eV": 2.65, "onset_above_band_gap_eV": 0.12, "onset_of_direct_absorption_at_10_per_μm_eV": 3.75, "direct_absorption_at_589_nm_per_μm": 0, "efficiency_of_an_ideal_solar_cell_0.5_μm_thick_by_direct_absorption_percent": 9.6}, "structure": {"cell": {"a": 7.331, "b": 9.587, "c": 8.046, "beta": 116.42}, "sites": [["K", "4e", 0, 0.3315, 0.25], ["Zn", "4e", 0, 0.6929, 0.25], ["Np", "4a", 0, 0, 0], ["O", "4e", 0, 0.0614, 0.25], ["O", "8f", 0.0861, 0.1902, 0.5995], ["O", "8f", 0.2165, 0.4368, 0.9017]], "relaxed_in": "r²SCAN", "starting_structure": "a calculated one from the Alexandria database"}, "ground_state": {"method": "r²SCAN", "program": "dft", "energy_above_hull_meV_per_atom": 101, "magnetic_order": "none"}, "notes_on_the_results": {"notes": ["Every transition is moved up by 1.74 eV, which without the coupling would make the least direct gap 2.88 eV, as in HSE06. The coupling narrows r²SCAN's least direct gap by 0.34 eV, to 0.80 eV, which the shift makes 2.54 eV. It narrows r²SCAN's band gap by 0.34 eV, and the same change turns the 2.88 eV in HSE06 into 2.53 eV.", "The polarisations' onsets lie close together: their spread, from where one reaches 1 per μm to where all do, is 0.06 eV.", "Up to 10 eV, the mean ε₂, smoothed by 0.1 eV, has peaks of 3.5 at 4.7 eV and 4.9 at 7.3 eV.", "The mean index rises by 0.1339 from 656 to 486 nm, for an Abbe number of 8.6, which doesn't count, since the crystal absorbs at or near those wavelengths.", "Sunlight (AM1.5G) offers 5.8 mA/cm² above the band gap of 2.53 eV, of which a film 500 nm thick on a mirror, with no reflection at its front, absorbs 4.7. With only the radiative loss of a perfect absorber with that gap, a film's efficiency would be 9.6%. That is as uncertain as the absorption near the edge.", "Without the coupling, by the same functional and shift, absorption would reach 1 per μm at 3.52 eV, which is 0.64 eV above its band gap of 2.88 eV; the spread between polarisations would be 0.16 eV; the index at 589 nm would be 2.14; the Abbe number would be 13.9; a film's efficiency would be 1.9%.", "With an empty 5f shell, the real absorption can begin far under HSE06's gap. UO₃'s begins about 1 eV under it (Wei et al., Chem. Sci. 16, 6744, 2025), and uranyl salts absorb from 2.5 eV (Skrodzki et al., Sci. Rep. 8, 11629, 2018), though our HSE06 gives UO₂F₂ a gap of 5.0 eV. The shift exceeds the unshifted direct gap with the coupling, so the strength of the absorption near the edge is uncertain. r²SCAN misplaces the f levels of Np, so the transitions from or to them are unreliable.", "HSE06's own gap with the coupling is 2.32 eV, where this spectrum takes 2.53."]}, "run_times": {"this_property": ["r²SCAN single point (16 atoms, 45 k-points): 21 s on 4 vCPUs (Intel Xeon).", "HSE06 single point with band energies (16 atoms, 63 k-points, bands at 5 k-points): 5.0 min on 16 vCPUs (Intel Xeon).", "r²SCAN+SOC single point with band energies (16 atoms, 45 k-points, with a search for the band edges over many further k-points): 4.3 min on 16 vCPUs (Intel Xeon).", "r²SCAN+SOC single point with independent-particle optics (16 atoms, 180 k-points, 1,440-point k-mesh for the optics, 154 empty bands): 37 min on 32 vCPUs (Intel Xeon).", "r²SCAN single point with independent-particle optics (16 atoms, 180 k-points, 1,440-point k-mesh for the optics, 77 empty bands): 2.8 min on 16 vCPUs (Intel Xeon).", "r²SCAN single point with independent-particle optics (16 atoms, 84 k-points, 77 empty bands, k·p interpolation between the k-points): 11 min on 4 vCPUs (Intel Xeon).", "Together these used 24 vCPU-hours."]}}